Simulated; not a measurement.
{"material": "amorphous SiO₂/largely crystalline HfO₂ with an oxide layer of 50% Be and 50% Nb", "family": "dipole layers between amorphous silica and largely crystalline hafnia", "design": {"dopant": "Nb", "codopant": "Be", "share": 50}, "added_cations_1e14_per_cm2": {"Be": 3.63, "Nb": 3.63}, "method": "Learned potentials made this structure. NEP89 quenched the two films, and PET-MAD relaxed them, and then, with every mass set to 25 u, melted the middle of the stack at 5000 K, held it at 3200 K for 4.5 ps, cooled it to 1400 K in 9 ps and then to 100 K, and relaxed it. r²SCAN at 500 eV (PAW, Γ point, dipole correction) then relaxed it for up to 12 steps, towards 0.12 eV/Å. Atoms tagged 0 stayed where the potentials put them, and those tagged 2 moved as one body. The undoped stacks' and crystalline oxides' values were calculated beforehand in the DFT code, with the same PAW files. A threshold shift is the vacuum step of a blank, which is the same stack with a layer of HfO₂, less this stack's.", "check_against_measurements": "This method missed its check: for six elements, differences between mean shifts were 0.32 V off, where 0.25 was allowed and predicting no change gives 0.44. That supports a large change's direction, and not its size. The other quantities are unchecked. No measured shift was compared for Be. No measured shift was compared for Nb.", "limits": "There is no silicon channel, gate metal or fixed charge, and the layer was put at the interface by hand. The potentials have no explicit long-range electrostatics. PET-MAD's energies favour large dipoles more than r²SCAN's do, so it probably exaggerates differences between layers. The slab's free faces can set its gap. The melt's height is fixed by an assumed volume for each oxide, which the added thickness mostly repeats.", "note": "This is one small glass. Its step scatters from glass to glass by 0.6 to 1.2 V, depending on the layer, so only the mean of many is a prediction. A state's shares are as the DFT code divides it among the atoms, and another division would give other shares.", "zero_of_the_shifts": "The blank only adds HfO₂ to HfO₂, which should shift nothing, yet its vacuum step lies 0.26 ± 0.05 V from that of the stack with no layer, for an unknown cause. So the zero of these shifts is unsure by about that much, and those from the blank were mostly more negative than the measured ones. This layer's mean shift is negative from the blank and positive from the stack with no layer, so the calculation doesn't show which way it moves a threshold.", "threshold_shift_of_all_cells_V": {"mean": -0.103, "standard_error": 0.074, "cells": 126, "mean_from_the_stack_with_no_layer": 0.166}, "r2SCAN": {"vacuum_step_hafnia_less_silica_eV": -0.563, "slab_gap_eV": 3.229, "highest_filled_state_shares": {"Si": 0.0, "O": 0.95, "Hf": 0.05, "Nb": 0.0, "Be": 0.0}, "lowest_empty_state_shares": {"Si": 0.0, "O": 0.36, "Hf": 0.12, "Nb": 0.52, "Be": 0.0}, "threshold_shift_V": -0.841, "largest_force_left_eV_per_angstrom": 0.1, "dopants": {"Be": {"effective_coordination_number": 3.31, "oxygen_bond_angstrom": 1.614, "share_of_its_oxygens_on_Si": 0.58, "share_of_its_oxygens_on_Hf": 0.25}, "Nb": {"effective_coordination_number": 4.84, "oxygen_bond_angstrom": 1.931, "share_of_its_oxygens_on_Si": 0.14, "share_of_its_oxygens_on_Hf": 0.76}}, "Si_O_Si_bridges": 43, "oxygens_on_one_Si": 11, "O_O_bonds": 0}, "structure_from_the_learned_potentials": {"cell_angstrom": [10.5, 10.5, 29.0], "elements": "Si O Si O O Si Si O Si O O O O Si O Si O O O O Si O Si O O Si Si Si O O O O Si O O Si O O O Si O O O Si O Si O O O O O O O Si Si O O O O O O O Si Si Si O Si O O Si O O O Hf O O O Hf Hf O Hf O O O O O O O O O O Hf O O O Hf O O O Hf O O O O O Hf O O O Hf O Hf O Hf Hf O Hf O O O O O Hf Hf O Hf Hf O O O Hf O Hf Hf O O Hf O O O Hf O Hf Hf Nb Nb Nb O O Be O O O O O Be O O O Be O Nb O O Be O", "tags": "0000110001101111111110100001111010101101010011010100110011100000000011001221112122121221222111111121221122212212212212111222111122122112212221111111111111111111111111", "positions_angstrom": [[4.75, 7.036, 8.804], [2.42, 5.132, 6.058], [0.911, 1.338, 6.323], [9.968, 1.146, 5.554], [8.127, 0.39, 12.114], [7.289, 5.576, 9.496], [4.015, 5.354, 6.436], [6.361, 6.863, 9.014], [9.177, 10.267, 5.987], [10.36, 8.151, 10.163], [3.694, 9.874, 11.482], [8.077, 5.046, 8.157], [1.323, 3.382, 12.951], [4.078, 1.246, 11.21], [6.163, 4.542, 10.078], [0.323, 8.346, 11.746], [2.647, 4.48, 10.704], [6.74, 4.347, 12.72], [4.542, 0.876, 9.646], [2.218, 8.789, 9.365], [1.542, 4.699, 9.527], [4.184, 5.686, 8.045], [3.062, 8.557, 10.737], [8.884, 2.545, 8.269], [4.571, 6.675, 5.648], [6.017, 2.934, 6.411], [1.333, 4.062, 6.652], [8.229, 1.274, 10.8], [1.929, 7.963, 11.756], [5.286, 2.468, 11.352], [2.554, 1.912, 11.04], [9.097, 10.41, 7.627], [10.327, 3.259, 13.624], [2.568, 8.235, 5.667], [4.068, 1.144, 12.919], [8.727, 3.839, 7.296], [0.06, 9.881, 12.236], [7.103, 0.884, 9.77], [7.56, 3.459, 6.206], [4.2, 3.891, 16.386], [10.188, 4.301, 6.658], [8.009, 2.898, 11.027], [1.618, 2.688, 5.817], [0.97, 7.788, 9.02], [1.202, 6.198, 9.159], [9.416, 0.17, 13.096], [4.386, 8.223, 7.744], [9.924, 1.681, 13.433], [6.209, 0.022, 7.663], [9.668, 0.974, 10.104], [0.701, 8.116, 7.485], [10.209, 9.089, 5.467], [0.384, 3.83, 10.473], [1.807, 3.268, 11.439], [6.171, 10.5, 6.033], [0.667, 1.459, 7.923], [8.391, 5.529, 10.748], [10.231, 3.699, 15.142], [4.153, 7.43, 10.27], [5.818, 1.536, 5.572], [7.659, 10.104, 5.457], [1.819, 3.884, 8.173], [4.148, 8.184, 6.121], [5.887, 1.155, 8.772], [1.2, 8.951, 6.181], [4.926, 4.071, 6.018], [9.696, 1.158, 8.513], [5.078, 9.391, 5.532], [9.386, 4.279, 12.708], [6.442, 3.548, 11.312], [1.77, 10.483, 6.193], [5.759, 2.565, 7.982], [1.711, 8.115, 19.833], [4.339, 2.466, 23.119], [0.339, 9.47, 21.53], [6.374, 4.266, 19.913], [6.839, 0.593, 19.742], [5.41, 9.468, 19.497], [7.005, 7.716, 22.016], [6.768, 7.697, 19.872], [4.342, 5.965, 23.118], [3.196, 0.717, 23.541], [6.613, 9.191, 17.801], [5.638, 7.715, 23.488], [9.174, 9.342, 17.648], [0.341, 5.968, 21.53], [5.59, 9.469, 21.532], [4.282, 7.706, 19.813], [0.386, 4.216, 23.485], [8.115, 2.466, 21.727], [8.118, 5.967, 21.725], [0.372, 2.347, 19.43], [1.458, 9.575, 17.656], [3.568, 5.765, 18.537], [1.597, 4.029, 19.878], [5.443, 6.031, 19.439], [9.522, 0.829, 19.158], [8.576, 6.852, 16.355], [8.446, 4.217, 23.538], [8.89, 3.238, 16.588], [5.587, 2.468, 21.532], [3.197, 7.717, 23.54], [1.537, 0.632, 19.849], [6.687, 6.146, 17.795], [0.336, 2.465, 21.528], [9.591, 2.465, 23.115], [3.195, 4.217, 23.543], [4.007, 9.24, 18.035], [5.637, 4.216, 23.488], [9.594, 9.466, 23.119], [9.043, 1.357, 16.346], [9.59, 5.965, 23.115], [0.389, 0.718, 23.487], [1.63, 4.658, 17.965], [1.754, 4.217, 22.014], [2.867, 9.468, 21.728], [5.821, 2.443, 19.253], [5.59, 5.966, 21.531], [7.458, 4.117, 15.369], [10.125, 3.84, 18.073], [7.396, 2.499, 17.982], [8.448, 0.718, 23.543], [4.341, 9.467, 23.117], [7.004, 0.717, 22.017], [1.297, 6.589, 17.751], [0.072, 9.444, 19.285], [5.069, 9.249, 16.191], [4.386, 0.874, 19.294], [2.864, 2.468, 21.73], [2.868, 5.966, 21.728], [7.954, 0.482, 17.746], [5.637, 0.718, 23.49], [1.754, 0.716, 22.013], [9.221, 7.778, 14.534], [4.62, 3.206, 17.813], [8.116, 9.467, 21.734], [1.756, 7.717, 22.014], [1.698, 2.307, 17.891], [8.447, 7.714, 23.542], [0.388, 7.718, 23.486], [7.003, 4.217, 22.014], [9.518, 7.788, 19.589], [8.15, 7.694, 18.236], [2.796, 0.684, 18.071], [1.962, 9.146, 15.606], [6.8, 6.033, 15.768], [5.261, 1.255, 14.554], [5.113, 5.164, 15.939], [6.067, 7.689, 15.456], [3.65, 10.08, 13.163], [4.902, 9.809, 14.224], [7.831, 6.324, 13.955], [2.326, 9.655, 13.911], [3.272, 7.94, 16.127], [2.667, 4.314, 16.345], [9.314, 4.241, 11.11], [10.016, 7.385, 12.745], [3.292, 0.244, 16.138], [6.756, 2.007, 13.868], [8.085, 5.328, 12.764], [4.446, 2.791, 15.209], [2.779, 7.586, 18.417], [0.477, 8.074, 15.374], [8.886, 9.704, 14.276], [6.953, 3.508, 14.041], [6.085, 0.555, 16.195]]}, "structure_after_r2SCAN": {"cell_angstrom": [10.5, 10.5, 29.0], "elements": "Si O Si O O Si Si O Si O O O O Si O Si O O O O Si O Si O O Si Si Si O O O O Si O O Si O O O Si O O O Si O Si O O O O O O O Si Si O O O O O O O Si Si Si O Si O O Si O O O Hf O O O Hf Hf O Hf O O O O O O O O O O Hf O O O Hf O O O Hf O O O O O Hf O O O Hf O Hf O Hf Hf O Hf O O O O O Hf Hf O Hf Hf O O O Hf O Hf Hf O O Hf O O O Hf O Hf Hf Nb Nb Nb O O Be O O O O O Be O O O Be O Nb O O Be O", "tags": "0000110001101111111110100001111010101101010011010100110011100000000011001221112122121221222111111121221122212212212212111222111122122112212221111111111111111111111111", "positions_angstrom": [[4.75, 7.036, 8.804], [2.42, 5.132, 6.058], [0.911, 1.338, 6.323], [9.968, 1.146, 5.554], [8.162, 0.329, 12.098], [7.303, 5.578, 9.501], [4.015, 5.354, 6.436], [6.361, 6.863, 9.014], [9.177, 10.267, 5.987], [10.36, 8.152, 10.156], [3.736, 9.836, 11.452], [8.077, 5.046, 8.157], [1.374, 3.365, 12.929], [4.096, 1.233, 11.2], [6.184, 4.546, 10.092], [0.343, 8.324, 11.734], [2.672, 4.468, 10.686], [6.773, 4.317, 12.73], [4.545, 0.866, 9.636], [2.224, 8.785, 9.356], [1.557, 4.7, 9.523], [4.184, 5.686, 8.045], [3.068, 8.537, 10.725], [8.884, 2.545, 8.269], [4.571, 6.675, 5.648], [6.017, 2.934, 6.411], [1.333, 4.062, 6.652], [8.234, 1.245, 10.804], [1.939, 7.926, 11.727], [5.288, 2.476, 11.329], [2.571, 1.89, 11.028], [9.097, 10.41, 7.627], [10.38, 3.226, 13.598], [2.568, 8.235, 5.667], [4.137, 1.091, 12.894], [8.727, 3.839, 7.296], [0.108, 9.86, 12.225], [7.098, 0.875, 9.776], [7.56, 3.459, 6.206], [4.335, 3.871, 16.319], [10.188, 4.301, 6.658], [8.016, 2.869, 11.03], [1.618, 2.688, 5.817], [0.97, 7.788, 9.02], [1.216, 6.197, 9.157], [9.455, 0.139, 13.082], [4.386, 8.223, 7.744], [9.969, 1.653, 13.392], [6.209, 0.022, 7.663], [9.674, 0.97, 10.101], [0.701, 8.116, 7.485], [10.209, 9.089, 5.467], [0.41, 3.812, 10.46], [1.835, 3.252, 11.414], [6.171, 10.5, 6.033], [0.667, 1.459, 7.923], [8.425, 5.509, 10.728], [10.326, 3.666, 15.116], [4.146, 7.398, 10.265], [5.818, 1.536, 5.572], [7.659, 10.104, 5.457], [1.819, 3.884, 8.173], [4.148, 8.184, 6.121], [5.887, 1.155, 8.772], [1.2, 8.951, 6.181], [4.926, 4.071, 6.018], [9.696, 1.158, 8.513], [5.078, 9.391, 5.532], [9.429, 4.239, 12.689], [6.46, 3.536, 11.316], [1.77, 10.483, 6.193], [5.759, 2.565, 7.982], [1.869, 8.073, 19.754], [4.496, 2.4, 23.054], [0.496, 9.404, 21.466], [6.535, 4.208, 19.848], [6.987, 0.536, 19.679], [5.557, 9.417, 19.437], [7.162, 7.65, 21.952], [6.914, 7.629, 19.805], [4.499, 5.899, 23.053], [3.353, 0.651, 23.476], [6.757, 9.145, 17.742], [5.795, 7.649, 23.424], [9.319, 9.273, 17.591], [0.498, 5.902, 21.466], [5.747, 9.403, 21.468], [4.432, 7.642, 19.739], [0.544, 4.15, 23.421], [8.272, 2.4, 21.663], [8.275, 5.901, 21.661], [0.533, 2.285, 19.373], [1.591, 9.529, 17.57], [3.713, 5.694, 18.489], [1.77, 3.947, 19.815], [5.589, 5.961, 19.388], [9.679, 0.758, 19.111], [8.732, 6.751, 16.328], [8.603, 4.151, 23.474], [9.0, 3.195, 16.573], [5.744, 2.402, 21.467], [3.355, 7.651, 23.475], [1.698, 0.566, 19.775], [6.816, 6.075, 17.736], [0.493, 2.399, 21.463], [9.748, 2.399, 23.051], [3.352, 4.151, 23.479], [4.14, 9.2, 17.989], [5.794, 4.149, 23.423], [9.751, 9.4, 23.054], [9.174, 1.322, 16.303], [9.748, 5.899, 23.051], [0.546, 0.652, 23.423], [1.781, 4.589, 17.912], [1.911, 4.151, 21.95], [3.025, 9.401, 21.664], [5.966, 2.398, 19.192], [5.747, 5.9, 21.466], [7.551, 4.044, 15.34], [10.272, 3.769, 18.038], [7.545, 2.444, 17.946], [8.605, 0.652, 23.478], [4.498, 9.401, 23.053], [7.161, 0.651, 21.953], [1.457, 6.526, 17.679], [0.225, 9.374, 19.227], [5.208, 9.197, 16.144], [4.542, 0.831, 19.2], [3.022, 2.401, 21.665], [3.026, 5.9, 21.664], [8.12, 0.421, 17.718], [5.795, 0.652, 23.425], [1.911, 0.65, 21.949], [9.31, 7.746, 14.533], [4.79, 3.212, 17.744], [8.273, 9.401, 21.67], [1.913, 7.65, 21.95], [1.86, 2.256, 17.819], [8.604, 7.648, 23.478], [0.546, 7.652, 23.422], [7.161, 4.15, 21.95], [9.671, 7.72, 19.528], [8.295, 7.631, 18.187], [2.936, 0.627, 18.002], [2.086, 9.067, 15.557], [6.919, 5.983, 15.724], [5.371, 1.195, 14.512], [5.222, 5.159, 15.844], [6.265, 7.681, 15.418], [3.771, 10.023, 13.132], [5.041, 9.748, 14.163], [7.931, 6.279, 13.94], [2.457, 9.567, 13.867], [3.414, 7.875, 16.095], [2.798, 4.273, 16.272], [9.335, 4.222, 11.096], [10.049, 7.353, 12.729], [3.443, 0.174, 16.064], [6.858, 1.944, 13.801], [8.138, 5.27, 12.784], [4.613, 2.771, 15.151], [2.936, 7.517, 18.349], [0.599, 8.003, 15.306], [8.956, 9.672, 14.274], [6.999, 3.446, 14.033], [6.2, 0.511, 16.136]]}, "run_times": ["melt and quench of 2 cells with the learned potential PET-MAD, 64 runs (166 atoms): 3,505 to 8,430 s each on 4 vCPUs (AMD EPYC).", "r²SCAN relaxation, 128 runs (166 atoms): 115 to 928 s each on 16 vCPUs (AMD EPYC, Intel Xeon).", "HSE06 single point, 4 runs (166 atoms): 408 to 660 s each on 16 vCPUs (AMD EPYC, Intel Xeon)."]}